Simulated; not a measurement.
{"formula": "Mg2RhSi", "space_group": "P6_3/mmc", "property": "optical response and colour of a metal", "method": {"name": "r²SCAN", "program": "dft", "known_error": "In our tests on 21 metals, its reflectance near 633 nm missed the measured one by 4 percentage points in the median, but by 19 to 28 in copper, TiN and AuAl₂, and in an earlier test by 38 in VN."}, "notes": ["The spectrum is that of independent particles, without local fields or spin–orbit coupling. The free electrons' damping isn't calculated, but taken as 0.1 eV. The transitions between bands are smeared by 0.1 eV, and their lifetimes, which would smooth peaks and dips, are left out.", "The lowest plasmon is taken as the first energy at which ε₁ rises through zero with an ε₂ under 2, or under 5 if that zero is sharp. The strongest peak of energy loss can lie far higher. Over 8 eV ε₁ often grazes zero, so the plasmon can be many eV wide, and another zero could have counted. Its energy hasn't been tested against measurement."], "values": {"unscreened_plasma_energy_of_free_electrons_eV": 5.21, "least_unscreened_plasma_energy_over_polarisations_eV": 1.13, "polarisation_of_plasmon_and_onset": "across c", "lowest_plasmon_eV": 16.67, "interband_onset_eV": null, "reflectance_percent": {"450 nm": 55, "550 nm": 56, "633 nm": 51, "650 nm": 51}, "permittivity_at_633_nm": {"ε1": 2.3, "ε2": 14}, "dip_in_reflectance": {"wavelength_nm": 650, "reflectance_percent": 51}, "interband_ε2": {"0.5 eV": 1.5, "0.75 eV": 18, "1 eV": 21, "1.25 eV": 17, "1.5 eV": 13, "2 eV": 15, "3 eV": 9.9, "5 eV": 6.6}, "colour_CIELAB": {"L*": 79, "a*": -4, "b*": 0, "C*": 4}, "sunlight_absorbed_by_an_opaque_piece_percent": 43, "daylight_through_a_10_nm_film_percent": 27, "width_of_hyperbolic_range_eV": 0.38, "absorption_of_a_small_sphere_in_water_um2_per_um3": {"400 to 700 nm": 21, "700 to 1350 nm": 4.1}, "mean_interband_ε2_from_800_to_2500_nm": 16}, "structure": {"cell": {"a": 4.166, "c": 8.872}, "sites": [["Mg", "4f", "1/3", "2/3", 0.5858], ["Rh", "2c", "1/3", "2/3", 0.25], ["Si", "2b", 0, 0, 0.25]], "relaxed_in": "r²SCAN", "starting_structure": "a calculated one from the Open Quantum Materials Database"}, "ground_state": {"method": "r²SCAN", "program": "dft", "energy_above_hull_meV_per_atom": 0, "magnetic_order": "none"}, "notes_on_the_results": {"notes": ["A reflectance is a flat surface's at normal incidence, and the colour is that of its mirror reflection in daylight. They and ε are means over polarisations. The film is free-standing, and the sunlight is AM1.5G. The sphere is far smaller than the wavelength, and a value for a range is a mean over photon energy. The dip is the lowest clear local minimum from 390 to 750 nm, and its place is only rough.", "The crystal is so anisotropic that the film is calculated from the whole tensor of ε, and not from its mean. The film's value is the daylight that passes through flat grains which are much wider than the wavelength, averaged over all their orientations, for unpolarised light that falls face on. A single crystal 10 nm thick would pass 23 to 31%, depending on its orientation. A film whose grains are far smaller than its thickness would pass 28%, by Bruggeman's effective medium. We haven't tested either model of the grains against a measured film, and grains of a size between them can give a value outside both.", "The free electrons' plasma energy is 5.21 eV (6.3 across c and 1.1 along c). The plasmon is given for light polarised across c, where the crystal conducts best. That polarisation's ε₁ first rises through zero at 3.28 eV, but with an ε₂ of 4.1 that is too damped to count as a plasmon. With such a loss a zero counts only if its width is under a fifth of its energy, and this one's width is 0.66 eV. The lowest zero that is sharp, or has little loss, is the plasmon at 16.67 eV.", "Up to 8 eV, the mean ε₂ of the transitions between bands has local peaks of 22 at 0.9 eV, 15 at 2.1 eV and 12 at 4.2 eV. For light polarised across c, the ε₂ of the transitions between bands is already over 1 at 0.3 eV, the lowest energy that is looked at, so no onset is given. A clear window, in which it stays under 1 just above the plasmon, is looked for only where the plasmon lies under 5 eV.", "At 633 nm, by axis, ε is −4.6 + 17i across c and 16 + 9.0i along c. Depending on the polarisation, it reflects 57% across c and 40% along c, a contrast of 17 points.", "Between 0.5 and 5 eV, a small sphere of it in water absorbs with its most prominent peak at 3.07 eV, where its cross-section for each volume is 50 μm² per μm³ and ε is −2.3 + 4.5i for the polarisation that absorbs most. By 5 eV that cross-section has risen further, to 67. The sphere's plasmon needs ε₁ near −3.5 and a small ε₂.", "From 0.34 eV to 0.72 eV the crystal is hyperbolic: ε₁ is negative for one polarisation and positive for another, and in both larger in size than ε₂. The loss matters least at 0.48 eV, where ε is −136 + 37i across c and 8.8 + 1.1i along c. Its lower end is set by the positive ε₁, and just beyond it ε is 3.0 + 3.3i along c. Its upper end is set by the negative ε₁, and just beyond it ε is −34 + 35i across c."]}, "run_times": {"this_property": ["r²SCAN single point with independent-particle optics (8 atoms, 605 k-points, 51 empty bands): 8.1 min on 4 vCPUs (AMD EPYC)."]}}